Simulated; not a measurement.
{"formula": "Sr6Ge5N2", "space_group": "Pmmn", "property": "surface energy and work function", "of": {"face": "(0 0 1)", "termination": "2 Sr, with Ge at 0.40 Å beneath it as cut"}, "method": {"name": "r²SCAN on a slab", "program": "dft", "known_error": "In our r²SCAN tests, work functions were 0.2 eV too low on average and up to 0.7 (37 faces of 16 crystals), and five elements' mean surface energies within 21% of measurement; compounds' are untested."}, "notes": ["The surface stress is rough: in our test on one face of a metal, it went from 0.8 to 1.9 N/m with the mesh and the thickness.", "The cut breaks 19.3 Sr–Ge (3.09 to 3.56 Å) bonds per nm², for the two new faces together.", "The slab is bare and stoichiometric. A learned potential (PET-OMat) chose its cut and starting positions, from which r²SCAN relaxed it. A reconstruction may have been missed, and no other thickness was tried."], "structure": {"origin_choice": 2, "cell": {"a": 4.024, "b": 17.988, "c": 9.112}, "sites": [["Sr", "2a", 0.25, 0.25, 0.241], ["Sr", "2b", 0.25, 0.75, 0.1626], ["Sr", "4e", 0.25, 0.0661, 0.8859], ["Sr", "4e", 0.25, 0.6104, 0.4635], ["Ge", "2a", 0.25, 0.25, 0.5804], ["Ge", "4e", 0.25, 0.0554, 0.2627], ["Ge", "4e", 0.25, 0.6194, 0.8542], ["N", "4e", 0.25, 0.1669, 0.7071]], "relaxed_in": "r²SCAN", "starting_structure": "a calculated one from the Materials Project", "slab": {"atoms": 52, "thickness_A": 18.2, "surface_cell": {"a": 4.02, "b": 17.99, "gamma": 90.0}}}, "values": {"surface_energy_J_per_m2": 0.76, "work_function_eV": 1.78, "tensile_surface_stress_averaged_over_directions_N_per_m": 0.7, "outer_atoms_move_out_from_slab_middle_A": {"Sr": -0.26}}, "ground_state": {"method": "r²SCAN", "program": "dft", "energy_above_hull_meV_per_atom": 0, "magnetic_order": "none"}, "notes_on_the_results": {"notes": ["Another cut of this face gives 0.77 J/m²."]}, "run_times": {"this_property": ["The learned potential PET-OMat, first guess at the structure, which DFT may not use (26 atoms): 12 s on 4 vCPUs (AMD EPYC).", "The learned potential PET-OMat, screening and relaxations of candidate slabs, 3 runs (at most 112 atoms): from 37 s (1 face) to 7.3 min (13 faces) on 16 vCPUs (AMD EPYC), summing to 9.0 min.", "r²SCAN relaxation in a fixed cell, 3 runs (52 atoms, cell with vacuum): from 37 s (27 k-points, 5 steps) to 2.0 min (18 k-points, 5 steps) on 16 vCPUs, summing to 4.0 min.", "r²SCAN relaxation in a fixed cell (26 atoms, 36 k-points, cell with vacuum, 5 steps): 85 s on 4 vCPUs (AMD EPYC 9R45).", "r²SCAN single point, 2 runs (52 atoms, 56 k-points, cell with vacuum): 2.9 to 9.5 min each on 4 vCPUs.", "r²SCAN single point, 5 runs: from 25 s (26 atoms, 84 k-points, cell with vacuum) to 3.6 min (52 atoms, 42 k-points, cell with vacuum) on 16 vCPUs, summing to 7.8 min.", "Together these used 6.5 vCPU-hours.", "These runs were for 4 cuts of its faces together."]}}